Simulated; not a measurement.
{"formula": "C11H11NO5", "space_group": "P-1", "property": "effective masses", "method": {"name": "r²SCAN+rVV10 without spin–orbit coupling or phonons, as the bare bands' conductivity masses, averaged over each edge's carriers at 300 K", "program": "The DFT code and BoltzTraP2 26.3.1"}, "notes": ["A carrier's mass is the harmonic mean over directions.", "The distance to the next band is the least at one k-point, among the states within 0.1 eV of the edge.", "A density-of-states mass gives the effective density of states at 300 K, and can lie under the conductivity mass where a band isn't parabolic.", "Values are capped at 50 mₑ. A heavier mass is only rough, and the interpolation's noise can make it far too light.", "Coordinates of k are in the reciprocal axes of the conventional cell.", "The remaining notes are on the crystal's structure and ground state.", "In a crystal of molecules, the gap in r²SCAN+rVV10 was typically 35 to 45% narrower than by G₀W₀ in our tests."], "caution": "Some of these results are doubtful; see the notes after them.", "values": {"electron_mass_mₑ": 11, "electron_masses_by_direction_mₑ": {"at 18° from [1−10]": 5.7, "along [110]": 12, "normal to the ab plane": "over 50"}, "electron_density_of_states_mass_mₑ": 8.7, "effective_density_of_conduction_states_at_300_K_per_cm3": 6.5e+20, "conduction_bottom_at": "zone-boundary point k = (−0.5, 0.5, 0.5)", "distance_to_the_next_conduction_band_eV": 0.07, "hole_mass_mₑ": 12, "hole_masses_by_direction_mₑ": {"along [1−11]": 5.2, "at 22° from the normal to the bc plane": 22, "at 3° from [011]": 49}, "hole_density_of_states_mass_mₑ": 13, "effective_density_of_valence_states_at_300_K_per_cm3": 1.2e+21, "valence_top_at": "zone-boundary point k = (0.5, 0, 0)", "distance_to_the_next_valence_band_eV": 0.02}, "structure": {"cell": {"a": 6.53, "b": 8.538, "c": 9.82, "alpha": 97.98, "beta": 96.06, "gamma": 111.16}, "sites": [["C", "2i", 0.0442, 0.3573, 0.0601], ["C", "2i", 0.0917, 0.955, 0.2396], ["C", "2i", 0.1077, 0.0403, 0.7996], ["C", "2i", 0.1301, 0.9007, 0.8664], ["C", "2i", 0.2142, 0.3743, 0.482], ["C", "2i", 0.2315, 0.2556, 0.5606], ["C", "2i", 0.275, 0.5428, 0.5496], ["C", "2i", 0.3083, 0.3039, 0.7044], ["C", "2i", 0.3316, 0.1726, 0.7857], ["C", "2i", 0.3508, 0.594, 0.6922], ["C", "2i", 0.3661, 0.4735, 0.7694], ["H", "2i", 0.0519, 0.5847, 0.8821], ["H", "2i", 0.0374, 0.6908, 0.0484], ["H", "2i", 0.1116, 0.8545, 0.2893], ["H", "2i", 0.1596, 0.3392, 0.3702], ["H", "2i", 0.2135, 0.4483, 0.068], ["H", "2i", 0.1891, 0.1241, 0.5095], ["H", "2i", 0.2416, 0.0532, 0.222], ["H", "2i", 0.396, 0.7258, 0.7416], ["H", "2i", 0.4192, 0.1037, 0.7282], ["H", "2i", 0.426, 0.5128, 0.8805], ["H", "2i", 0.4885, 0.8219, 0.0397], ["O", "2i", 0.0628, 0.2185, 0.1219], ["O", "2i", 0.199, 0.6244, 0.3421], ["O", "2i", 0.3107, 0.8951, 0.9053], ["O", "2i", 0.324, 0.8199, 0.5295], ["O", "2i", 0.4597, 0.2574, 0.9195], ["N", "2i", 0.2652, 0.671, 0.4685]], "relaxed_in": "r²SCAN+rVV10", "starting_structure": "a measured one from the Crystallography Open Database"}, "ground_state": {"method": "r²SCAN+rVV10", "program": "dft", "energy_above_hull_meV_per_atom": 356, "magnetic_order": "none"}, "notes_on_the_results": {"notes": ["Electrons, whose edge lies at the zone-boundary point k = (−0.5, 0.5, 0.5): 5.74 mₑ at 18° from [1−10], 11.6 along [110] and 310 normal to the ab plane, with a harmonic mean of 11.4. Their density-of-states mass, with all bands and valleys, is 8.72 mₑ. At the edge's own wavevector, the next band lies 0.22 eV higher. Among the states within 0.1 eV of the edge, that vertical distance falls to about 0.07 eV.", "HSE06 puts the valence top at zone-boundary point k = (0, 0.5, 0), so the holes' masses may differ from these.", "The remaining notes are on the crystal's structure and ground state.", "Its volume ends 10% smaller and its cell's c ends 6% shorter than in the measured structure from which it began. The calculation leaves out thermal and zero-point expansion."], "on_the_method": {"known_error": "We have no test on crystals of molecules or on bands as narrow as its electrons' and holes', whose masses depend strongly on the functional, and whose real carriers often hop as small polarons."}}, "run_times": {"this_property": ["r²SCAN+rVV10 single point with band energies, 5 runs (56 atoms, 24 k-points): from 9 s (bands at 14 k-points) to 39 s (bands at 320 k-points) on 16 vCPUs (AMD EPYC), summing to 2.3 min.", "BoltzTraP2, band interpolation and Boltzmann transport (56 atoms, 7 bands, 337 irreducible k-points): 8 s on 4 vCPUs (AMD EPYC).", "Together these used 37 vCPU-minutes."]}}